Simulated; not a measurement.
{"formula": "Ba5Ag", "space_group": "C2/m", "property": "Bader charges", "method": {"name": "r²SCAN, with Bader's analysis of the density", "program": "our DFT code", "known_error": "In our tests on over 100 crystals, our DFT code's and VASP's mean charges of an element differed by 0.01 e in the median, and by about 0.3 e at most, in perchlorates, where our DFT code's match a calculation with all the electrons."}, "notes": ["Sites are numbered by element in the order of the structure's list, and are given only where an element's atoms differ by 0.05 e or more.", "A Bader charge is not an oxidation state: in a salt it's usually smaller, and in an alloy it also counts how the atoms share the space.", "Our own script averages the atoms' charges, and gives any maximum of the density on a bond between two like atoms of a non-metal or metalloid to those atoms."], "caution": "Some of these results are doubtful; see the notes after them.", "structure": {"cell": {"a": 15.197, "b": 4.324, "c": 11.03, "beta": 113.65}, "sites": [["Ba", "2a", 0, 0, 0], ["Ba", "4i", 0.3282, 0, 0.2237], ["Ba", "4i", 0.3811, 0, 0.6179], ["Ag", "2c", 0, 0, 0.5]], "relaxed_in": "r²SCAN", "starting_structure": "a calculated one from the Alexandria database"}, "values": {"mean_charges_e": null}, "ground_state": {"method": "r²SCAN", "program": "our DFT code", "energy_above_hull_meV_per_atom": 16, "magnetic_order": "antiferromagnetic"}, "notes_on_the_results": {"notes": ["A run for this analysis departs from the ground state's: the energy differs by over 25 meV per atom. So one of the two isn't converged, or they are in different states. For that reason its figures, which follow, don't count as the crystal's values.", "Bader charges, in e, as each element's mean: Ba +0.35 and Ag −1.75.", "Where an element's atoms differ, their charges by site are: Ba1 +0.06, Ba2 +0.45 and Ba3 +0.40.", "The atoms' regions have mean volumes, in Å³, of: Ba 55.9 and Ag 52.5.", "The remaining notes are on the crystal's structure and ground state.", "Only some starts reach its moments, and DFT often gives such a metal moments that the real one lacks, so this one's may not be real."]}, "run_times": {"this_property": ["Our DFT code, r²SCAN single point with Bader charges, 2 runs (6 atoms, 288 k-points, spin-polarised): 8.2 to 8.4 min each on 16 vCPUs (Intel Xeon)."]}}